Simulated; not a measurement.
{"title": "A matched pair for the selective deposition of Mo: MoO₂Cl₂, with aniline as the inhibitor, on Mo(110) and on hydroxylated SiC", "precursor": "MoO₂Cl₂ [dichlorodioxomolybdenum]", "inhibitor": "aniline", "co-reactant": "H₂ [hydrogen]", "series": ["Selective deposition: MoO₂Cl₂ [dichlorodioxomolybdenum], after aniline, on two surfaces. The first is bare Mo(110), and the second is each member in turn"], "method": "Plane-wave PAW DFT, on periodic slabs. Learned potentials quenched any glass and proposed the poses and paths, and r²SCAN+rVV10 refined the lowest, so it gives the structures, bond lengths and charges. The other functionals' energies are single points on those structures, with hybrids only where the slab has a gap. A lower pose or path may exist, and only a few sorts of first reaction were searched. On a layer those were up to three sorts at what is left of the surface, and one attack on the inhibitor.", "known_errors": "Such calculations failed our test of whether they predict a measured selectivity. A kinetic rule, which we fixed beforehand, turned their energies into a call of growth on one surface, on the other, or with no selectivity. It was right for 22 of 50 published cases (44%), where always saying “no selectivity” is right for 25. Of the 25 selective cases it got 6 and had 3 backwards, and it called 9 of the other 25 selective. Where all the functionals agreed it was right for 19 of 38. On 24 further cases it got 11, as does that same guess. This tests the slabs, the energies and that rule together, and says nothing of any one energy's accuracy. The simpler comparisons of rates that are given here weren't tested themselves, and neither they nor the methods' agreement should be read as a forecast of whether or where a film grows. Each surface is one small, ideal patch, which is taken to stay as it is. A rate is that of the most reactive site that was found, however scarce, so a face with few such sites can seem as reactive as one with many. Steps, grain boundaries, dirt, later reactions, the precursor's decomposition in the gas and the growth of nuclei are left out, so a ratio of first steps' rates isn't a film's selectivity. This method's transition states missed our check against measurements: r²SCAN+rVV10 put 18 of 19, mostly of small molecules on silicon and metals, lower against the gas than experiments do, and was off by 0.38 eV on average (76% of their mean size, or 3.7 decades in a rate at 250 °C), and rev-vdW-DF2 by 0.30 eV (59%). A second check judged r²SCAN+rVV10's mean errors by pass marks that we fixed beforehand. Its measurements are mostly of small molecules, and its desorptions mostly of weakly bound ones, near 200 K. The 55 free-energy barriers to desorption from metals were 22% off, mostly too high, which passes, but is no better than guessing one value for all (rev-vdW-DF2 was 30% off, mostly too low, and misses). Without Au and Ag r²SCAN+rVV10's error is 32%, which would miss. The 31 on bare oxides and graphite were 18% off, which passes (rev-vdW-DF2 was 29% off, and misses). The 20 prefactors of desorption were 1.5 decades off, mostly too high, which only just passes, but is no better than guessing one value for all. The 16 free-energy barriers to a first reaction on metals were 26% off, mostly too low, which misses (rev-vdW-DF2 was 26% off, mostly too low, and misses). The 14 free-energy barriers to a layer's decomposition on metals were 51% off, mostly too high, which misses, and is no better than guessing one value for all (rev-vdW-DF2 was 50% off, and misses). The worst was four times too high, in a perfect layer that left its fragments no free site, and 3 more layers gave no value. The 10 chances that a precursor reacts at a collision were 4.2 decades off, too high in 8, which misses, and is no better than guessing one value for all (rev-vdW-DF2 was 4.0 decades off, too high in 8, and misses). About half of those references are our estimates from the dose that saturates a face, whereas the calculation is for its best site. The 12 chances that H₂ or CH₄ reacts at a collision with a metal were 1.6 decades off, too high in 12, which passes (rev-vdW-DF2 was 1.0 decades off, too high in 10, and passes). The 43 full layers' densities were 27% off, which misses. On metals the outcome was right for 42 of 43 molecules that react on heating, and 18 of 27 that leave whole, which misses. Another 5 of its slowest cases hadn't ended. No rate was checked for a precursor of Mo, Ru or Hf, on a native oxide, or for any precursor on a layer.", "definitions": "Energies are electronic ones, in eV, with no zero-point term. A binding energy, a top and a reaction energy count from the surface and the molecule apart, and are negative where they lie lower. A reaction's top is its highest saddle, or what stands in for one, and its products may lie higher still. Its barrier is that top above the whole molecule's bound state, as it's given. No barrier was searched between that state and the gas or a path's start, so the desorption barrier is taken as the binding's size. A reaction's values are those of the site where its path was followed, and its product may lie lower at another. A table of the fastest reaction's rates takes each method's own fastest at each temperature. But on a layer each reaction's way in from the gas was followed too, and gives the top where it's the harder step. A layer's loss counts from the intact layer, with any co-reactant apart. It's that of one of the better-held molecules, so a weaker one may go sooner, and the last ones later. A method that has no value for it is given r²SCAN+rVV10's in the fates. Those and the uptakes are a freshly dosed layer's, before any co-reactant. A star marks what is bound to the surface, and ·H a molecule or ligand that has taken up a hydrogen.", "rates": {"about": "Rates are by transition-state theory, from each named method's energies on r²SCAN+rVV10's structures, with a value for each temperature. The spread is the range of the methods' logarithms. rev-vdW-DF2 and optB88-vdW are close kin, so their agreement shows little. Gases are ideal, with their translation, rigid rotation, symmetry number and spin. Calculated vibrations are r²SCAN+rVV10's harmonic ones, of the whole molecule and of the surface's light atoms that it engages. A small imaginary one counts as real, and any under 50 cm⁻¹ is raised to that. Vibrations from the clean face are r²SCAN+rVV10's harmonic ones for the same sort of state without the inhibitor, so they leave out any entropy that crowding takes. Estimated vibrations come from a rule of ours, which turns a gas's rigid motions into soft vibrations and is fitted to calculated ones, so their prefactors are only typical ones. On 919 calculated states, most of them outside that fit, it misses the free energy's thermal part by 12% on average (about 13-fold in a rate at 280 °C), and by far more with bulky ligands, so it's shifted to match a like calculated state where there is one. Every site is taken to cover 0.2 nm², to match the calculated one, to ignore its neighbours and to trap each molecule that strikes it while it's empty. Desorption follows from that by detailed balance. “At once” marks a constant over kT/h, about 10¹³ s⁻¹, where this theory fails and no spread is given. A reaction's rate is how fast an unreacted site is converted for good, if that were its only reaction. A product can fall back until its by-product leaves, or until a further step uses it up, which is assumed to take a second. Only the time that a site spends unreacted is counted, so a rate can exceed that step's. A reaction with no barrier, whose product lies below the bound molecule, is taken straight from the gas, with no wait as that molecule, so its rate is an upper limit. A layer's group that leaves as a molecule counts as lost only once it's in the gas. An H atom that splits off an arriving molecule on a metal is assumed not to return. The rate includes the wait for a molecule, so it can't exceed the collisions, and methods that all reach that limit may still differ on the barrier. Tunnelling, other conformers and a weakly bound molecule's free gliding are left out, so the spread isn't the whole error. These are single steps on an ideal face, and not rates of growth.", "celsius": [250, 400, 550], "pressures_Pa": {"precursor": 10, "inhibitor": 100, "co-reactant": 100}}, "surfaces": {"Mo(110)": {"is": "bare Mo(110)", "work_function_eV": {"r²SCAN+rVV10": 4.74}}, "hydroxylated SiC": {"is": "4H-SiC(0001), with one OH on each top Si atom", "note": "The full, ordered layer is an idealised ending. It ends on a hexagonally stacked bilayer, which is one of this polytype's two sorts of terrace.", "slab's_band_edges_from_the_vacuum_eV": {"r²SCAN+rVV10": {"highest_filled": -5.78, "lowest_empty": -3.0}, "HSE06-D3(BJ)": {"highest_filled": -6.28, "lowest_empty": -2.91}}}}, "precursor_on_the_clean_surfaces": {"Mo(110)": {"cell": "1.12 nm², 64 atoms before the gas, 3×3 k-points and 540 eV", "doubts": ["Some of these results are doubtful; see the notes after them."], "whole_molecule": {"held_by": "4 bonds between its Mo and the face's Mo, 4 bonds between its O and the face's Mo and 5 bonds between its Cl and the face's Mo", "shortest_distances_Å": {"its Mo to the face's Mo": 2.39, "its O to the face's Mo": 1.91, "its Cl to the face's Mo": 2.51}, "its_most_stretched_bond": "Mo–Cl, by 27%", "bader_charge_of_the_bound_molecule_e": -2.42, "binding_energy_eV": {"r²SCAN+rVV10": -5.06, "rev-vdW-DF2": -4.54, "optB88-vdW": -4.52, "spread": "0.54 eV (11%)"}, "vibrations": "calculated", "desorption": {"log10_prefactor_per_second_at_400_C": 17.6, "log10_rate_constant_per_second": {"r²SCAN+rVV10": [-30.1, -19.5, -12.7], "rev-vdW-DF2": [-25.1, -15.5, -9.5], "optB88-vdW": [-24.9, -15.4, -9.4], "spread": [5.2, 4.1, 3.3]}}}, "fastest_reaction_by_r²SCAN+rVV10_at_400_C": {"equation": "MoO₂Cl₂ → MoO₂Cl* + Cl*", "doubts": ["Some of these results are doubtful; see the notes after them."], "sort": "scission of its Mo–Cl bond", "bader_charge_of_the_gas's_atoms_at_its_end_e": -2.71, "reaction_energy_eV": {"r²SCAN+rVV10": -5.98, "rev-vdW-DF2": -5.35, "optB88-vdW": -5.3, "spread": "0.68 eV (11%)"}, "vibrations": "calculated", "notes_on_the_results": {"doubts": ["No barrier was found on the path to its product, so its rate is an upper limit.", "Its reaction energy is that of a lower form of the product, to which no way was calculated."]}}, "log10_rate_of_the_fastest_reaction_per_site_per_second": {"r²SCAN+rVV10": [4.2, 4.2, 4.1], "rev-vdW-DF2": [4.2, 4.2, 4.1], "optB88-vdW": [4.2, 4.2, 4.1], "spread": [0.0, 0.0, 0.0]}, "other_reactions": [{"equation": "MoO₂Cl₂ → MoOCl* + O* + Cl*, in which further bonds part too", "doubts": ["Some of these results are doubtful; see the notes after them."], "r²SCAN+rVV10": {"reaction_energy_eV": -6.15}, "notes_on_the_results": {"doubts": ["Another proposed path, which might be lower, came to nothing in DFT.", "One of its bonds parts where no saddle was located, so its saddle is that of another stage.", "Bonds other than its own changed too, and the energies include that."]}}], "notes_on_the_results": {"doubts": ["The bound molecule has a bond far longer than in the gas (Mo–Cl, by 27%), so it's only loosely called whole.", "The single point of the bound molecule has a force of 0.18 eV/Å, where the run that made its structure had 0.02. That run had no spin, and the single point has moments."]}}, "hydroxylated SiC": {"cell": "0.98 nm², 132 atoms before the gas, 1×1 k-points and 540 eV", "whole_molecule": {"held_by": "2 hydrogen bonds between its O and the face's H", "shortest_distances_Å": {"its O to the face's H": 2.08}, "bader_charge_of_the_bound_molecule_e": 0.0, "binding_energy_eV": {"r²SCAN+rVV10": -0.45, "rev-vdW-DF2": -0.33, "optB88-vdW": -0.48, "HSE06-D3(BJ)": -0.51, "spread": "0.18 eV (40%)"}, "vibrations": "calculated", "desorption": {"log10_rate_constant_per_second": {"r²SCAN+rVV10": ["at once", "at once", "at once"], "rev-vdW-DF2": ["at once", "at once", "at once"], "optB88-vdW": [12.8, "at once", "at once"], "HSE06-D3(BJ)": [12.5, "at once", "at once"]}}}, "fastest_reaction_by_r²SCAN+rVV10_at_400_C": {"equation": "O–H* + MoO₂Cl₂ → O–MoO₂Cl* + HCl", "doubts": ["Some of these results are doubtful; see the notes after them."], "sort": "exchange of its Cl with the face's O–H", "lengths_at_its_top_Å": {"O–H, parting": 0.99, "H–Cl, forming": 2.22, "Mo–O, forming": 2.03}, "barrier_eV": {"r²SCAN+rVV10": 0.81, "rev-vdW-DF2": 0.86, "optB88-vdW": 0.86, "HSE06-D3(BJ)": 0.81, "spread": "0.05 eV (6%)"}, "reaction_energy_with_the_by_product_in_the_gas_eV": {"r²SCAN+rVV10": -0.32, "rev-vdW-DF2": -0.15, "optB88-vdW": -0.3, "HSE06-D3(BJ)": -0.44, "ωB97M-V": -0.39, "spread": "0.29 eV (91%)"}, "desorption_barrier_of_the_by_product_eV": {"r²SCAN+rVV10": 0.34, "rev-vdW-DF2": 0.29, "optB88-vdW": 0.36, "HSE06-D3(BJ)": 0.34, "ωB97M-V": 0.35, "spread": "0.07 eV (21%)"}, "vibrations": "calculated", "log10_prefactor_per_second_at_400_C": 11.4, "notes_on_the_results": {"doubts": ["An approximate top stands in for its transition state, so its rate is rough.", "Its saddle is DFT's version of a proposed path's top, and wasn't joined to the reactants and the product, so a higher one may lie on the way."]}}, "log10_rate_of_the_fastest_reaction_per_site_per_second": {"r²SCAN+rVV10": [-4.9, -4.0, -3.4], "rev-vdW-DF2": [-6.4, -5.2, -4.4], "optB88-vdW": [-5.0, -4.1, -3.5], "HSE06-D3(BJ)": [-4.2, -3.5, -3.0], "spread": [2.2, 1.7, 1.4]}, "other_reactions": [{"equation": "O–H* + MoO₂Cl₂ → O–MoOCl₂(OH)*", "doubts": ["Some of these results are doubtful; see the notes after them."], "r²SCAN+rVV10": {"reaction_energy_eV": -0.33}, "notes_on_the_results": {"doubts": ["At 400 °C its product mostly falls back.", "Another proposed path, which might be lower, came to nothing in DFT.", "Its saddle is DFT's version of a proposed path's top, and wasn't joined to the reactants and the product, so a higher one may lie on the way.", "Its reaction energy is that of a lower form of the product, to which no way was calculated."]}}]}}, "inhibitor_on_the_clean_surfaces": {"Mo(110)": {"cell": "1.12 nm², 64 atoms before the gas, 3×3 k-points and 510 eV", "whole_molecule": {"held_by": "10 bonds between its C and the face's Mo and 1 bond between its N and the face's Mo", "shortest_distances_Å": {"its C to the face's Mo": 2.2, "its N to the face's Mo": 2.3}, "its_most_stretched_bond": "C–C, by 5%", "bader_charge_of_the_bound_molecule_e": -0.97, "binding_energy_eV": {"r²SCAN+rVV10": -3.47, "rev-vdW-DF2": -3.16, "optB88-vdW": -2.94, "spread": "0.53 eV (15%)"}, "vibrations": "calculated", "desorption": {"log10_prefactor_per_second_at_400_C": 18.8, "log10_rate_constant_per_second": {"r²SCAN+rVV10": [-14.3, -6.9, -2.2], "rev-vdW-DF2": [-11.3, -4.6, -0.3], "optB88-vdW": [-9.2, -2.9, 1.0], "spread": [5.1, 4.0, 3.2]}}}, "fastest_reaction_by_r²SCAN+rVV10_at_400_C": {"equation": "aniline → NHPh* + H*, by N–H scission", "doubts": ["Some of these results are doubtful; see the notes after them."], "sort": "scission of its N–H bond", "lengths_at_its_top_Å": {"N–H, parting": 1.4}, "bader_charge_of_the_gas's_atoms_at_its_end_e": -1.69, "barrier_eV": {"r²SCAN+rVV10": 0.92, "rev-vdW-DF2": 0.9, "optB88-vdW": 0.92, "spread": "0.02 eV (2%)"}, "top_eV": {"r²SCAN+rVV10": -2.55, "rev-vdW-DF2": -2.26, "optB88-vdW": -2.02, "spread": "0.53 eV (21%)"}, "reaction_energy_eV": {"r²SCAN+rVV10": -3.72, "rev-vdW-DF2": -3.34, "optB88-vdW": -3.16, "spread": "0.56 eV (15%)"}, "vibrations": "calculated", "log10_prefactor_per_second_at_400_C": 13.5, "notes_on_the_results": {"doubts": ["By r²SCAN+rVV10 at 400 °C its H could return within a second, so its rate holds only if that H is carried off.", "Its reaction energy is that of a lower form of the product, to which no way was calculated."]}}, "log10_rate_of_the_fastest_reaction_per_site_per_second": {"r²SCAN+rVV10": [5.3, 5.3, 5.3], "rev-vdW-DF2": [5.3, 5.3, 5.3], "optB88-vdW": [5.3, 5.3, 5.3], "spread": [0.0, 0.0, 0.0]}, "other_reactions": [{"equation": "aniline → C₆H₆N* + H*, by C–H scission", "r²SCAN+rVV10": {"reaction_energy_eV": -3.48}}]}, "hydroxylated SiC": {"cell": "0.98 nm², 132 atoms before the gas, 1×1 k-points and 540 eV", "whole_molecule": {"held_by": "1 hydrogen bond between its N and the face's H", "shortest_distances_Å": {"its N to the face's H": 1.82}, "bader_charge_of_the_bound_molecule_e": 0.08, "binding_energy_eV": {"r²SCAN+rVV10": -0.64, "rev-vdW-DF2": -0.55, "optB88-vdW": -0.74, "HSE06-D3(BJ)": -0.64, "ωB97M-V": -0.67, "spread": "0.19 eV (30%)"}, "vibrations": "calculated", "desorption": {"log10_prefactor_per_second_at_400_C": 16.8, "log10_rate_constant_per_second": {"r²SCAN+rVV10": [11.9, 13.0, "at once"], "rev-vdW-DF2": [12.6, "at once", "at once"], "optB88-vdW": [10.9, 12.2, 13.0], "HSE06-D3(BJ)": [11.9, 13.0, "at once"], "ωB97M-V": [11.5, 12.7, "at once"], "spread": [1.7, null, null]}}}, "fastest_reaction_by_r²SCAN+rVV10_at_400_C": {"equation": "OH* + aniline → NHPh* + H₂O", "doubts": ["Some of these results are doubtful; see the notes after them."], "sort": "condensation of its N–H with the face's O–H group", "lengths_at_its_top_Å": {"N–H, parting": 1.39, "Si–O, parting": 2.8, "H–O, forming": 1.07, "Si–N, forming": 1.83}, "barrier_eV": {"r²SCAN+rVV10": 3.31, "rev-vdW-DF2": 3.19, "optB88-vdW": 3.37, "HSE06-D3(BJ)": 3.2, "ωB97M-V": 3.4, "spread": "0.21 eV (6%)"}, "top_eV": {"r²SCAN+rVV10": 2.68, "rev-vdW-DF2": 2.64, "optB88-vdW": 2.63, "HSE06-D3(BJ)": 2.56, "ωB97M-V": 2.73, "spread": "0.17 eV (6%)"}, "reaction_energy_with_the_by_product_in_the_gas_eV": {"r²SCAN+rVV10": 1.3, "rev-vdW-DF2": 1.27, "optB88-vdW": 1.18, "HSE06-D3(BJ)": 1.12, "ωB97M-V": 1.17, "spread": "0.18 eV (14%)"}, "the_same_with_the_product_settled_to_a_lower_form_which_the_rates_do_not_use_eV": {"r²SCAN+rVV10": 1.18, "rev-vdW-DF2": 1.17, "optB88-vdW": 1.08, "HSE06-D3(BJ)": 1.02, "ωB97M-V": 1.05, "spread": "0.16 eV (14%)"}, "desorption_barrier_of_the_by_product_eV": {"r²SCAN+rVV10": 0.6, "rev-vdW-DF2": 0.54, "optB88-vdW": 0.57, "HSE06-D3(BJ)": 0.54, "ωB97M-V": 0.51, "spread": "0.09 eV (15%)"}, "vibrations": "calculated and estimated", "log10_prefactor_per_second_at_400_C": 12.8, "notes_on_the_results": {"doubts": ["A stretch of its way has no located saddle, and a higher one may lie there.", "Its top has no imaginary vibration among the atoms that were moved, so it's very flat, or needs more of the face to move."]}}, "log10_rate_of_the_fastest_reaction_per_site_per_second": {"r²SCAN+rVV10": [-26.3, -20.2, -16.3], "rev-vdW-DF2": [-25.9, -19.9, -16.0], "optB88-vdW": [-25.8, -19.8, -16.0], "HSE06-D3(BJ)": [-25.2, -19.3, -15.6], "ωB97M-V": [-26.8, -20.6, -16.6], "spread": [1.6, 1.3, 1.0]}}}, "inhibitor_layers": {"Mo(110)": {"form": "a layer of C₆H₆N from aniline, held by N–Mo and C–Mo bonds (aniline → C₆H₆N* + ½ H₂)", "molecules_in_the_cell": 4, "molecules_per_nm2": 2.6, "height_Å": 2.8, "bonds_to_the_face": {"N–Mo": {"for_each_molecule": 2.2, "mean_Å": 2.29}, "C–Mo": {"for_each_molecule": 9.5, "mean_Å": 2.43}}, "share_of_the_face_hidden_from_above": 0.93, "widest_opening_from_above_Å": 1.1, "widest_opening_with_one_missing_Å": 4.7, "energy_of_adding_the_first_eV": {"r²SCAN+rVV10": -3.3, "rev-vdW-DF2": -3.06, "optB88-vdW": -2.84, "spread": "0.46 eV (14%)"}, "loss_by_H₂": {"equation": "C₆H₆N* + H₂ → aniline + H*", "doubts": ["Some of these results are doubtful; see the notes after them."], "top_eV": {"r²SCAN+rVV10": 1.12, "rev-vdW-DF2": 1.14, "optB88-vdW": 1.23, "spread": "0.11 eV (10%)"}, "note": "In r²SCAN+rVV10 its top is crossed far faster than this, and the rate is set by the escape of what leaves.", "reaction_energy_with_the_by_product_adsorbed_eV": {"r²SCAN+rVV10": -0.27, "rev-vdW-DF2": -0.11, "optB88-vdW": -0.04, "spread": "0.23 eV (85%)"}, "reaction_energy_with_the_by_product_in_the_gas_eV": {"r²SCAN+rVV10": 2.42, "rev-vdW-DF2": 2.2, "optB88-vdW": 2.02, "spread": "0.40 eV (17%)"}, "the_same_with_the_product_settled_to_a_lower_form_which_the_rates_do_not_use_eV": {"r²SCAN+rVV10": 2.03, "rev-vdW-DF2": 1.83, "optB88-vdW": 1.66, "spread": "0.37 eV (18%)"}, "vibrations": "calculated", "notes_on_the_results": {"doubts": ["A stretch of its way has no located saddle, and a higher one may lie there.", "One of its bonds parts where no saddle was located, so its saddle is that of another stage.", "The layer is crowded, in that its weakest molecule gains 0.5 eV less than a lone one in r²SCAN+rVV10. Any one molecule's loss can relieve that, so a fast loss may only thin the layer."]}}}, "hydroxylated SiC": {"no_layer": "No layer was built, since by r²SCAN+rVV10 the whole molecule leaves within a second even at 100 °C, and no reaction that was found would leave a lasting product within an hour at 1 kPa and up to 400 °C."}}, "precursor_on_a_full_layer": {"Mo(110)": {"cell": "1.54 nm², with 140 atoms in the slab and its layer, 2×2 k-points and a cutoff of 540 eV", "doubts": ["Some of these results are doubtful; see the notes after them."], "whole_molecule": {"held_by": "the charge that it has traded with the surface, with hydrogen bonding of its O to an inhibitor's H", "shortest_distances_Å": {"its O to an inhibitor's H": 1.97}, "height_of_its_Mo_above_the_undisturbed_layer's_highest_heavy_atom_Å": 2.9, "bader_charge_of_the_bound_molecule_e": -0.64, "binding_energy_eV": {"r²SCAN+rVV10": -1.15, "rev-vdW-DF2": -0.97, "optB88-vdW": -1.16, "spread": "0.19 eV (17%)"}, "vibrations": "estimated", "desorption": {"log10_prefactor_per_second_at_400_C": 16.4, "log10_rate_constant_per_second": {"r²SCAN+rVV10": [6.7, 8.9, 10.3], "rev-vdW-DF2": [8.4, 10.2, 11.3], "optB88-vdW": [6.6, 8.8, 10.2], "spread": [1.8, 1.4, 1.1]}}}, "fastest_reaction_by_r²SCAN+rVV10_at_400_C": {"equation": "[C₆H₅N]H* + MoO₂Cl₂ → [C₆H₅N]MoO₂Cl* + HCl, where the inhibitor's group is in square brackets", "sort": "an attack at the inhibitor's own N–H", "lengths_at_its_top_Å": {"N–H, parting": 1.59, "H–Cl, forming": 1.43, "Mo–N, forming": 1.98}, "barrier_eV": {"r²SCAN+rVV10": 1.6, "rev-vdW-DF2": 1.59, "optB88-vdW": 1.64, "spread": "0.05 eV (3%)"}, "top_eV": {"r²SCAN+rVV10": 0.45, "rev-vdW-DF2": 0.62, "optB88-vdW": 0.48, "spread": "0.17 eV (38%)"}, "reaction_energy_with_the_by_product_in_the_gas_eV": {"r²SCAN+rVV10": 0.08, "rev-vdW-DF2": 0.19, "optB88-vdW": 0.11, "spread": "0.11 eV"}, "desorption_barrier_of_the_by_product_eV": {"r²SCAN+rVV10": 0.6, "rev-vdW-DF2": 0.52, "optB88-vdW": 0.55, "spread": "0.08 eV (13%)"}, "vibrations": "estimated", "log10_prefactor_per_second_at_400_C": 11.5}, "log10_rate_of_the_fastest_reaction_per_site_per_second": {"r²SCAN+rVV10": [-3.3, -5.0, -4.3], "rev-vdW-DF2": [-7.8, -6.3, -5.3], "optB88-vdW": [-6.5, -5.3, -4.5], "spread": [4.5, 1.3, 1.0]}, "other_reactions": [{"equation": "MoO₂Cl₂ → MoOCl₂* + O*", "doubts": ["Some of these results are doubtful; see the notes after them."], "r²SCAN+rVV10": {"top_eV": -1.02, "reaction_energy_eV": -1.22}, "notes_on_the_results": {"doubts": ["At 400 °C its product mostly falls back.", "The search moved inhibitors by up to 1.8 Å across the face, and the energies include that. No barrier to those moves was calculated, so the layer may block more than this shows."]}}], "notes_on_the_results": {"doubts": ["The bound precursor is partly or wholly an ion, with no bond to the face or the layer. Such ions repel, so this binding holds only for about one to a cell, and doesn't show that they would fill the sites. No hybrid checked that transfer of charge, which semilocal functionals tend to overstate."]}}}, "precursor_on_a_layer_with_one_molecule_missing": {"Mo(110)": {"cell": "1.54 nm², with 127 atoms in the slab and its layer, 2×2 k-points and a cutoff of 540 eV", "not_searched": ["No further reaction was searched, since in the learned potential the precursor reacts freely with the face itself."], "whole_molecule": {"held_by": "bonding of its Mo to the face's Mo, bonding of its O to the face's Mo and bonding of its Cl to the face's Mo", "shortest_distances_Å": {"its Mo to the face's Mo": 2.38, "its O to the face's Mo": 2.07}, "height_of_its_Mo_above_the_undisturbed_layer's_highest_heavy_atom_Å": -0.3, "bader_charge_of_the_bound_molecule_e": -2.29, "binding_energy_eV": {"r²SCAN+rVV10": -5.66, "rev-vdW-DF2": -5.1, "optB88-vdW": -5.16, "spread": "0.56 eV (10%)"}, "vibrations": "estimated", "desorption": {"log10_prefactor_per_second_at_400_C": 18.2, "log10_rate_constant_per_second": {"r²SCAN+rVV10": [-35.3, -23.4, -15.8], "rev-vdW-DF2": [-29.9, -19.2, -12.4], "optB88-vdW": [-30.5, -19.6, -12.8], "spread": [5.4, 4.2, 3.4]}}}, "fastest_reaction_by_r²SCAN+rVV10_at_400_C": {"equation": "MoO₂Cl₂ → MoO₂Cl* + Cl*", "doubts": ["Some of these results are doubtful; see the notes after them."], "sort": "scission of its Mo–Cl bond", "lengths_at_its_top_Å": {"Mo–Cl, parting": 2.71}, "barrier_eV": {"r²SCAN+rVV10": 0.11, "rev-vdW-DF2": 0.15, "optB88-vdW": 0.15, "spread": "0.04 eV (36%)"}, "top_eV": {"r²SCAN+rVV10": -5.55, "rev-vdW-DF2": -4.96, "optB88-vdW": -5.02, "spread": "0.59 eV (11%)"}, "reaction_energy_eV": {"r²SCAN+rVV10": -5.62, "rev-vdW-DF2": -5.02, "optB88-vdW": -5.02, "spread": "0.60 eV (11%)"}, "vibrations": "from the clean face and estimated", "log10_prefactor_per_second_at_400_C": 13.2, "notes_on_the_results": {"doubts": ["By r²SCAN+rVV10 at 400 °C its product mostly falls back, so its rate rests on the assumed further step, and would be higher if that is quicker, as when its parts move apart on the metal or one of them desorbs."]}}, "log10_rate_of_the_fastest_reaction_per_site_per_second": {"r²SCAN+rVV10": [-0.4, -0.3, -0.3], "rev-vdW-DF2": [-0.8, -0.6, -0.5], "optB88-vdW": [-1.3, -1.0, -0.8], "spread": [0.9, 0.7, 0.5]}}}, "comparison": {"about": "These are calculated steps on ideal slabs, and no forecast of whether or where a film grows, even where the methods agree. A rule that we built on such steps called 22 of 50 published cases of selective deposition rightly (44%), where always saying “no selectivity” gets 25. What follows comes from the same states as the rates above. The precursor's uptake is how often an empty site gains it for at least a second. Where the bound molecule stays that long, every collision is assumed to count, less any that a calculated saddle before that state turns back. Otherwise it's the collisions times the chance of its likeliest reaction that leaves its central atom there. It has a range where a product can fall back or carry that atom off, or where the whole molecule, if it ignored its neighbours, would fill most sites but leaves within a second, as the further step that uses that state up takes a second or no time. Where r²SCAN+rVV10 has a by-product leave within that second, its calculated exit is the further step, and gives no range. By our own criterion the inhibitor stays where a lone molecule takes the layer's form within 100 s at 100 Pa, and then can't return to the gas within a second. A form that loses an H to a metal, or an acidic one to a bare metallic nitride's N or a metal's adsorbed O (whose hop to the metal is assumed), stays instead unless it's over 0.2 eV uphill in free energy, with that H adsorbed or gone as H₂ at 0.1 Pa, and always where we lack the H's energy. The layer is then taken to be complete, unless heat removes one of its molecules, or takes one over the top of a scission on a metal (other than a β hydrogen's), within a second, which may only thin it, and the precursor then has no rate. Nor has it where a form that wouldn't last crosses such a top, or loses one of two fragments other than H, sooner than it returns to the gas. Otherwise, where no form stays the surface is taken to be clean, though a few molecules may still break there, and where only another form does, whose layer wasn't calculated, the precursor has no rate. A layer is full by our own cut-off on what a further molecule gains, and a missing molecule's site is as it was before the inhibitor came. Further bonds, cross-links and reactions of a molecule's leftover ligands are left out, and only a few sorts of loss were searched. A form that has given off a by-product is assumed not to return, though on a hydroxylated oxide it might, by taking a neighbouring OH's proton.", "the_inhibitor's_fate": {"Mo(110)": {"note": "These leave out its decomposition, which has no calculated rate.", "r²SCAN+rVV10": ["stays unless it decomposes", "stays unless it decomposes", "stays unless it decomposes"], "rev-vdW-DF2": ["stays unless it decomposes", "stays unless it decomposes", "stays unless it decomposes"], "optB88-vdW": ["stays unless it decomposes", "stays unless it decomposes", "stays unless it decomposes"]}, "hydroxylated SiC": {"r²SCAN+rVV10": ["reacts too slowly to stay", "reacts too slowly to stay", "reacts too slowly to stay"], "rev-vdW-DF2": ["reacts too slowly to stay", "reacts too slowly to stay", "reacts too slowly to stay"], "optB88-vdW": ["reacts too slowly to stay", "reacts too slowly to stay", "reacts too slowly to stay"], "HSE06-D3(BJ)": ["reacts too slowly to stay", "reacts too slowly to stay", "reacts too slowly to stay"], "ωB97M-V": ["reacts too slowly to stay", "reacts too slowly to stay", "reacts too slowly to stay"]}}, "log10_of_the_precursor's_uptake_on_Mo(110)_over_that_on_hydroxylated SiC": {"without the inhibitor": {"r²SCAN+rVV10": [9.1, 8.2, 7.5], "rev-vdW-DF2": [10.6, 9.4, 8.5], "optB88-vdW": [9.2, 8.3, 7.6], "spread": [1.5, 1.2, 1.0]}}, "at_400_C": {"the inhibitor": "By r²SCAN+rVV10, on Mo(110) the inhibitor stays unless it decomposes, and on hydroxylated SiC it reacts too slowly to stay. On Mo(110) no rate is given for the layer's loss by heat. The film's own surface is like Mo(110), so in this model further doses of the inhibitor would fare on the film as they do there.", "without the inhibitor": "By r²SCAN+rVV10, on Mo(110) the precursor binds by 5.1 eV and stays, and is assumed to be taken up at every collision, which is an upper limit, as any barrier on its way in is left out. On Mo(110) its bound state already has a bond far longer than in the gas, and so is partly reacted. On hydroxylated SiC the precursor is taken up by reacting (O–H* + MoO₂Cl₂ → O–MoO₂Cl* + HCl), at very roughly 10^-4 s⁻¹. On hydroxylated SiC the top is approximate, so the rate is rough. On hydroxylated SiC part of that reaction's way has no calculated top, so the rate may be too high. Its calculated uptake is at least tenfold faster on Mo(110) by all 3 methods."}}}